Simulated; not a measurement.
{"formula": "BaMgTe2O7", "space_group": "Ama2", "property": "lattice thermal conductivity", "of": {"temperature_K": 300}, "method": {"name": "the phonons' Boltzmann equation with three-phonon, four-phonon and isotope scattering, and wave-like tunnelling between branches, on forces from r²SCAN", "program": "The DFT code, phono3py 4.13 and FourPhonon 1.3, with our own scripts for the force constants", "known_error": "In our test of r²SCAN near 300 K on 44 crystals that are bonded in three dimensions, it lay typically 13% above single crystals' measured values and 50% above polycrystals', and one in ten was off by a factor of 2."}, "notes": ["The conductivity is a mean over directions, for the perfect lattice as it is at 0 K, whether or not that survives to this temperature.", "The force constants were fitted to the forces in 70 randomly displaced supercells, with Born charges found by perturbation theory with r²SCAN.", "The strongest bonds set the cubic forces' share, which says little of a loosely held atom.", "The carriers' medians are weighted by the heat that each mode carries, and that of the free path needn't be the product of the other two. These medians follow whichever modes still carry the heat, so more scattering can raise them.", "The carriers' speed along a direction is only its part that way, and the figures that name no direction are of the mean.", "Branches are counted from the lowest at each wavevector.", "The phonons' mesh has 294 wavevectors, and a listed mode's share of the heat is that of all its equivalent wavevectors together. The modes nearest Γ also stand for the longer waves that the mesh misses, so their shares, and those of the lowest frequencies, depend on the mesh.", "Tunnelling between branches is in the conductivity, and is left out of the shares of the heat and of the medians.", "The grains' walls are taken to scatter every phonon. The values by axis within one grain have the bulk crystal's tunnelling.", "An element's sites are numbered in the order in which the structure lists them.", "Wavevectors q are in the reciprocal axes of the conventional cell. After ≡ comes the shortest equivalent one.", "The values leave out spin–orbit coupling.", "The remaining notes are on the crystal's structure and ground state.", "The gap in r²SCAN is typically 20 to 30% too narrow, by our tests."], "structure": {"cell": {"a": 5.579, "b": 15.279, "c": 7.324}, "sites": [["Ba", "4b", 0.25, 0.2088, 0], ["Mg", "4b", 0.25, 0.1175, 0.4856], ["Te", "4b", 0.25, 0.4221, 0.7383], ["Te", "4b", 0.25, 0.4263, 0.2553], ["O", "4a", 0, 0, 0.125], ["O", "4b", 0.25, 0.364, 0.4975], ["O", "4b", 0.25, 0.4857, 0.9641], ["O", "8c", 0.0057, 0.1439, 0.6879], ["O", "8c", 0.0061, 0.3444, 0.8089]], "relaxed_in": "r²SCAN", "starting_structure": "a measured one from the Crystallography Open Database"}, "values": {"conductivity_W_per_m_K": 3.9, "conductivity_by_axis_W_per_m_K": {"a": 5.8, "b": 2.0, "c": 3.9}, "isotopically_pure_conductivity_W_per_m_K": 3.9, "conductivity_in_100_nm_grains_W_per_m_K": 2.9, "conductivity_by_axis_within_one_100_nm_grain_W_per_m_K": {"a": 4.6, "b": 1.1, "c": 3.0}, "frequency_below_which_heat_is_carried_in_100_nm_grains_cm-1": {"50%": 67, "90%": 292}, "percent_of_heat_by_the_lowest_three_branches_in_100_nm_grains": 54, "lattice_thermal_diffusivity_mm2_per_s": 1.7, "isochoric_heat_capacity_MJ_per_m3_K": 2.23, "heat_carriers": {"median_free_path_nm": 28, "median_speed_km_per_s": 2.6, "median_lifetime_ps": 9.9, "percent_of_heat_capacity_that_carries_half_the_heat": 0.95}, "heat_carriers_along_the_best_direction": {"median_speed_km_per_s": 2.3, "median_lifetime_ps": 7.0, "percent_of_heat_capacity_that_carries_half_the_heat": 1.2}, "heat_carriers_along_the_worst_direction": {"median_speed_km_per_s": 2.2, "median_lifetime_ps": 29, "percent_of_heat_capacity_that_carries_half_the_heat": 0.09}, "frequency_below_which_heat_is_carried_cm-1": {"50%": 58, "90%": 240}, "percent_of_heat_by_frequency_cm-1": {"0 to 50": 38, "50 to 100": 34, "100 to 150": 9, "150 to 200": 6, "200 to 250": 3, "250 to 300": 3, "300 to 350": 2, "over 350": 5}, "percent_of_heat_by_branch": {"1": 18, "2": 24, "3": 23, "4": 4, "5": 1, "6": 1, "7 to 66": 29}, "modes_that_carry_the_most_heat": [{"branch": 3, "at": "q = (0, 1/3, 0)", "equivalent_wavevectors": 2, "frequency_cm-1": 31, "speed_km_per_s": 4.1, "lifetime_ps": 59, "percent_of_heat": 4.5}, {"branch": 3, "at": "q = (1/7, 0, 0)", "equivalent_wavevectors": 2, "frequency_cm-1": 52, "speed_km_per_s": 5.3, "lifetime_ps": 22, "percent_of_heat": 3.6}, {"branch": 2, "at": "q = (1/7, 0, 1/7)", "equivalent_wavevectors": 4, "frequency_cm-1": 41, "speed_km_per_s": 3.5, "lifetime_ps": 26, "percent_of_heat": 2.7}, {"branch": 3, "at": "q = (0, 1/3, 1/7)", "equivalent_wavevectors": 4, "frequency_cm-1": 47, "speed_km_per_s": 5.4, "lifetime_ps": 12, "percent_of_heat": 2.7}, {"branch": 2, "at": "q = (1/7, 1/3, 1/7)", "equivalent_wavevectors": 8, "frequency_cm-1": 44, "speed_km_per_s": 3.4, "lifetime_ps": 15, "percent_of_heat": 2.6}, {"branch": 2, "at": "q = (0, 1/3, 1/7)", "equivalent_wavevectors": 4, "frequency_cm-1": 30, "speed_km_per_s": 3.0, "lifetime_ps": 36, "percent_of_heat": 2.5}, {"branch": 3, "at": "q = (0, 0, 1/7)", "equivalent_wavevectors": 2, "frequency_cm-1": 43, "speed_km_per_s": 6.2, "lifetime_ps": 16, "percent_of_heat": 2.5}, {"branch": 3, "at": "q = (1/7, 1/3, 0)", "equivalent_wavevectors": 4, "frequency_cm-1": 58, "speed_km_per_s": 5.0, "lifetime_ps": 12, "percent_of_heat": 2.4}], "heat_capacity_weighted_anharmonic_linewidth_percent_of_frequency": 2.0, "cubic_forces_at_classical_thermal_displacements_percent_of_harmonic": 14, "four_phonon_percent_of_heat_carrying_phonons_scattering": 10, "tunnelling_percent_of_conductivity": 9}, "ground_state": {"method": "r²SCAN", "program": "dft", "energy_above_hull_meV_per_atom": 0, "magnetic_order": "none"}, "notes_on_the_results": {"notes": ["The conductivity would be 12% higher without four-phonon scattering, and 1% lower in the relaxation-time approximation.", "Our own correction for the longest sound waves, which phono3py's mesh samples poorly, gives 14% of the conductivity.", "Tunnelling isn't calculated again for the mean values without four-phonon scattering, with one isotope of each element and in grains, but is held at 0.35 W/(m K).", "By the fitted force constants, the lowest optical mode at Γ is 62 cm⁻¹, moving the atoms mostly along c, with 72% of its kinetic energy on Te (54% on Te2 and 17% on Te1), 14% on O and 11% on Ba; and the lowest mode of the waves that double the cell, at the zone-boundary point q = (0, 0, 1) ≡ (0, 1, 0), is 43 cm⁻¹, moving the atoms mostly along a, with 59% of its kinetic energy on Te (32% on Te1 and 28% on Te2) and 31% on O (10% on O1).", "A separate calculation of its harmonic spectrum, by frozen waves, found no imaginary mode at its own wavevectors."]}, "run_times": {"this_property": ["Drawing of randomly displaced supercells: 3 s on 4 vCPUs (AMD EPYC).", "r²SCAN single point, 64 runs: from 11 s (66 atoms, 6 k-points) to 36 s (110 atoms, 6 k-points) on 16 vCPUs (AMD EPYC), summing to 19 min.", "r²SCAN single point, 10 runs: from 21 s to 31 s (both of those: 66 atoms, 4 k-points) on 4 vCPUs (AMD EPYC), summing to 4.3 min.", "r²SCAN DFPT permittivity and Born charges with their ground state (22 atoms, 48 k-points, further k-points of its own for the field's response): 36 s on 16 vCPUs (AMD EPYC).", "phono3py and FourPhonon, phonon Boltzmann transport with three-phonon scattering and randomly sampled four-phonon processes, after a fit of force constants to given forces (22 atoms, 294 three-phonon q-points): 5.4 min on 16 vCPUs (AMD EPYC).", "Together these used 6.8 vCPU-hours."]}}